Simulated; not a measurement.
{"formula": "Hf2Pd2In", "space_group": "P4/mbm", "property": "plasma frequency and Fermi velocity", "method": {"name": "r²SCAN", "program": "The DFT code and BoltzTraP2 26.3.1", "known_error": "In our tests on 28 metals, its plasma frequencies missed the measured ones by 13% in the median and were mostly too high, most of all in the magnets Fe and FeSn, at 1.7 and 2.6 times the measured."}, "notes": ["BoltzTraP2 interpolated the bands from 728 irreducible k-points. The sums over the Fermi surface are at 300 K, without spin–orbit coupling. The plasma frequency is Drude's, unscreened. All electrons are taken to have one mean free path λ, which isn't calculated. Correlations that make electrons heavier are left out.", "The remaining notes are on the crystal's structure and ground state.", "A real form can lie above another if it is made at high pressure or temperature. DFT can also misrank two forms, as r²SCAN puts rutile above anatase, and hcp Co above bcc."], "values": {"plasma_frequency_eV": 3.95, "rms_fermi_velocity_1e5_m_per_s": 4.86, "resistivity_times_mean_free_path_1e-16_ohm_m2": 16.5, "lowest_plasma_frequency_eV": 2.53, "highest_plasma_frequency_eV": 5.84, "resistivity_times_mean_free_path_along_best_axis_1e-16_ohm_m2": 8.22, "resistivity_times_mean_free_path_along_worst_axis_1e-16_ohm_m2": 33.2}, "structure": {"cell": {"a": 7.501, "c": 3.365}, "sites": [["Hf", "4g", 0.1667, 0.6667, 0], ["Pd", "4h", 0.3704, 0.8704, 0.5], ["In", "2b", 0, 0, 0.5]], "relaxed_in": "r²SCAN", "starting_structure": "a calculated one from the Materials Project"}, "ground_state": {"method": "r²SCAN", "program": "dft", "energy_above_hull_meV_per_atom": 10, "magnetic_order": "none"}, "notes_on_the_results": {"notes": ["The plasma frequency is 2.53 eV in the ab plane and 5.84 along c, with a root mean square of 3.95.", "The resistivity times λ is 33.2 × 10⁻¹⁶ Ω m² in the ab plane and 8.22 along c, with a harmonic mean of 16.5.", "The remaining notes are on the crystal's structure and ground state.", "The crystal lies 10 meV per atom above another structure of this formula, one from the Materials Project in space group P4_2/mnm."]}, "run_times": {"this_property": ["r²SCAN single point with band energies (10 atoms, 224 k-points, bands at 54 k-points): 15 s on 4 vCPUs (AMD EPYC).", "r²SCAN single point with band energies, 6 runs (10 atoms, 224 k-points): from 12 s (bands at 120 k-points) to 22 s (bands at 728 k-points) on 16 vCPUs, summing to 96 s.", "BoltzTraP2, band interpolation and Boltzmann transport, 4 runs (10 atoms): from 3 s (6 bands, 54 irreducible k-points) to 7 s (8 bands, 728 irreducible k-points) on 4 vCPUs (AMD EPYC), summing to 17 s.", "Together these used 28 vCPU-minutes."]}}